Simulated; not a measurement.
{"formula": "Rb2BaH4", "space_group": "I-42d", "property": "band gap", "method": {"name": "HSE06, without phonons or spin–orbit coupling, but for the values that name the coupling", "program": "dft", "known_error": "In our tests on 150 semiconductors to which it gave 1 to 4 eV, HSE06 missed the measured gap by 0.3 eV on average, and was up to about 1 eV too narrow in ionic ones."}, "notes": ["HSE06's band edges were sought on its k-mesh, at points where the ground state's bands lie at or near their edges, and where its own levels pointed to a narrower gap. So a place that symmetry doesn't fix is usually taken from those bands, and is only rough.", "Coordinates of k are in the reciprocal axes of the conventional cell."], "values": {"band_gap_eV": 3.81, "gap_type": "indirect", "valence_top_at": "zone-boundary point k = (0, 0, 1)", "conduction_bottom_at": "near k = (0.4, 0, 0)", "least_direct_gap_eV": 3.93, "least_direct_gap_at": "near k = (0.4, 0, 0)", "band_gap_with_spin_orbit_eV": 3.81}, "structure": {"cell": {"a": 8.425, "c": 8.461}, "sites": [["Rb", "8d", 0.3886, 0.25, 0.125], ["Ba", "4a", 0, 0, 0], ["H", "16e", 0.067, 0.1782, 0.2771]], "relaxed_in": "r²SCAN", "starting_structure": "a calculated one, made by putting other elements into a structure from the Materials Project or the Crystallography Open Database and relaxing it with the learned potential PET-OMat"}, "ground_state": {"method": "r²SCAN", "program": "dft", "energy_above_hull_meV_per_atom": 29, "band_gap_eV": 3.24, "magnetic_order": "none"}, "notes_on_the_results": {"notes": ["Spin–orbit coupling doesn't change the gap in r²SCAN on this structure, and so is taken not to change HSE06's."]}, "run_times": {"this_property": ["HSE06 single point with band energies (14 atoms, 3×3×3 k-mesh, bands at 5 k-points): 19 s on 16 vCPUs (Intel Xeon).", "r²SCAN+SOC single point with band energies (14 atoms, 32 k-points, with a search for the band edges over many further k-points): 38 s on 16 vCPUs (Intel Xeon).", "Together these used 15 vCPU-minutes.", "Of these, the runs added for a study of the band edges with spin–orbit coupling (methods run: r²SCAN+SOC) used 10 vCPU-minutes.", "A calculation may also rest on runs that weren't added for it."]}}